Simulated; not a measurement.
{"formula": "Mn2CuAu9", "space_group": "P4/mmm", "property": "magnetic ground state among collinear orders", "method": {"name": "r²SCAN", "program": "dft", "known_error": "On metals of V to Ni other than oxides and halides in our tests, it told rightly whether a magnet has a net moment or is an antiferromagnet in 82 of 96, made strong magnets' net moments 14% too large on average, and gave moments to 13 of 22 that have no magnetic order. Its competing phases and elements may have used any of our builds. Put on one zero, their energies agreed within 0.13 meV per atom in nine of ten, but about one magnetic run in fifty ended in another state."}, "notes": ["The moments are spins alone, and a site's is that within a sphere whose radius is about 0.4 of its atom's shortest bond.", "A label such as Au2 counts that element's sites, in the structure's order.", "The values with spin–orbit coupling rest on a further run, with no atom moved and the spins started along c. All the others leave it out.", "Plain r²SCAN's moments in the antiferromagnetic metals that we tested were about right where the measured ones are large, but 1 to 2 μB too high where those are about 2 μB or less. Plain r²SCAN also gives moments, small or large, to many metals that have no magnetic order."], "caution": "Some of these results are doubtful; see the notes after them.", "structure": {"cell": {"a": 4.071, "c": 12.123}, "sites": [["Mn", "2g", 0, 0, 0.3297], ["Cu", "1a", 0, 0, 0], ["Au", "1c", 0.5, 0.5, 0], ["Au", "2e", 0, 0.5, 0.5], ["Au", "2h", 0.5, 0.5, 0.3311], ["Au", "4i", 0, 0.5, 0.1628]], "relaxed_in": "r²SCAN", "starting_structure": "a calculated one from the Alexandria database"}, "values": {"magnetic_order": "antiferromagnetic", "kind_of_order_is_decided_in_this_method": true, "net_moment_μB_per_formula_unit": 0.0, "site_moments_μB": {"Mn": [4.39, -4.39], "Au2": [0.05, -0.05, 0.0], "Au4": [0.03, -0.03, 0.0]}, "with_spin_orbit": {"sizes_of_spin_moments_μB": {"Mn": 4.38}}, "without_it_on_the_same_k_points": {"sizes_of_spin_moments_μB": {"Mn": 4.39}}, "list_of_orders": [{"order": "the ground state's order (spins opposed in half of the Mn–Mn pairs at 4.06 Å, none at 4.17 Å and all at 8.03 Å)", "energy_meV_per_magnetic_atom": -51}, {"order": "spins opposed in half of the Mn–Mn pairs at 4.06 Å, none at 4.17 Å and none at 8.03 Å", "energy_meV_per_magnetic_atom": -47}, {"order": "spins opposed in none of the Mn–Mn pairs at 4.06 Å, all at 4.17 Å and none at 8.03 Å", "energy_meV_per_magnetic_atom": -46}, {"order": "spins opposed in half of the Mn–Mn pairs at 4.06 Å, all at 4.17 Å and all at 8.03 Å", "energy_meV_per_magnetic_atom": -45}, {"order": "spins opposed in all of the Mn–Mn pairs at 4.06 Å, none at 4.17 Å and all at 8.03 Å", "energy_meV_per_magnetic_atom": -19.8}, {"order": "parallel spins", "energy_meV_per_magnetic_atom": 0}]}, "ground_state": {"method": "r²SCAN", "program": "dft", "energy_above_hull_meV_per_atom": 39}, "notes_on_the_results": {"notes": ["By their coarse meshes of k-points, the list's energies can be several meV off.", "Spins are opposed in half of the Mn–Mn pairs at 4.07 Å and in none at 4.13 Å. The spins form (101) layers 1.3 to 2.5 Å apart, two up and two down.", "This is the lowest state found from 12 collinear starts. The list's distances and energies, per Mn, are from rougher runs with fewer k-points, on the structure relaxed from parallel spins. With the two compared states relaxed and with the full k-points, this state lies 49 meV per Mn below parallel spins. The list leaves out further states, from −42 up.", "In its magnetic order, a distortion strains the crystal by up to 0.2%, which is averaged out in the structure that is given."]}}